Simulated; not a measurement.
{"formula": "Ti2TeS2", "space_group": "P2_1/m", "property": "Bader charges", "method": {"name": "r²SCAN, with Bader's analysis of the density", "program": "our DFT code", "known_error": "In our tests on over 100 crystals, our DFT code's and VASP's mean charges of an element differed by 0.01 e in the median, and by about 0.3 e at most, in perchlorates, where our DFT code's match a calculation with all the electrons."}, "notes": ["Sites are numbered by element in the order of the structure's list, and are given only where an element's atoms differ by 0.05 e or more.", "A Bader charge is not an oxidation state: in a salt it's usually smaller, and in an alloy it also counts how the atoms share the space.", "Our own script averages the atoms' charges, and gives any maximum of the density on a bond between two like atoms of a non-metal or metalloid to those atoms.", "Electrons between the atoms, as in an electride, count as an atom's unless the density has a maximum there.", "The values leave out spin–orbit coupling."], "caution": "The crystal's structure or ground state is in some doubt; see the notes after the results.", "structure": {"cell": {"a": 6.366, "b": 3.548, "c": 9.264, "beta": 104}, "sites": [["Ti", "2e", 0.1469, 0.25, 0.1905], ["Ti", "2e", 0.2797, 0.25, 0.5027], ["Te", "2e", 0.7377, 0.25, 0.0009], ["S", "2e", 0.5206, 0.25, 0.3374], ["S", "2e", 0.96, 0.25, 0.6472]], "relaxed_in": "r²SCAN", "starting_structure": "a calculated one from the Open Quantum Materials Database"}, "values": {"mean_charges_e": {"Ti": 1.57, "Te": -0.7, "S": -1.22}, "charges_of_unlike_sites_e": {"Ti1": 1.53, "Ti2": 1.61, "S1": -1.19, "S2": -1.25}, "mean_basin_volumes_Å3": {"Ti": 10.1, "Te": 33.0, "S": 24.1}}, "ground_state": {"method": "r²SCAN", "program": "our DFT code", "energy_above_hull_meV_per_atom": 82, "magnetic_order": "none"}, "notes_on_the_results": {"notes": ["The remaining notes are on the crystal's structure and ground state.", "The ground state's bands, in r²SCAN, touch or overlap only slightly, and that functional can close a real gap."]}, "run_times": {"this_property": ["Our DFT code, r²SCAN single point with Bader charges (10 atoms, 432 k-points): 32 s on 16 vCPUs (Intel Xeon)."]}}